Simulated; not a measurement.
{"formula": "IrAsS", "space_group": "P2_13", "property": "dielectric response", "method": {"name": "r²SCAN perturbation theory, at 0 K", "program": "dft", "known_error": "In our tests against measurements, in r²SCAN, electronic permittivities over 5, in transition metals' compounds, were typically 16% too high (12 crystals), and static ones under 20 in those compounds were 13% off (10, mostly measured at room temperature)."}, "notes": ["The indices and the reflectance, at normal incidence, hold well below the gap and above the vibrations, and the polarisability is by Clausius and Mossotti's relation.", "Tensors have x along a and y in the plane of a and b, and a Born tensor is that of the atom at its site's listed position, with a row for each direction of the field.", "The listed frequencies are harmonic, at Γ and transverse, with each degenerate set given once. Stability away from Γ wasn't calculated.", "The static permittivity is for a cell that keeps its shape, so it leaves out any part from a piezoelectric strain.", "The values leave out spin–orbit coupling.", "The remaining notes are on the crystal's structure and ground state.", "The gap in r²SCAN is typically 20 to 30% too narrow, by our tests."], "caution": "Some of these results are doubtful; see the notes after them.", "structure": {"cell": {"a": 5.811}, "sites": [["Ir", "4a", 0.2531, 0.2531, 0.2531], ["As", "4a", 0.6331, 0.6331, 0.6331], ["S", "4a", 0.8628, 0.8628, 0.8628]], "relaxed_in": "r²SCAN", "starting_structure": "a calculated one from the Materials Project"}, "values": {"static_permittivity": 16.9, "electronic_permittivity": 13.8, "ionic_permittivity": 3.04, "refractive_index": 3.72, "principal_refractive_indices": [3.719, 3.719, 3.719], "birefringence": 0.0, "reflectance_below_the_gap": 0.332, "electronic_polarisability_Å3_per_formula_unit": 9.49, "static_permittivity_tensor": [[16.9, 0, 0], [0, 16.9, 0], [0, 0, 16.9]], "electronic_permittivity_tensor": [[13.8, 0, 0], [0, 13.8, 0], [0, 0, 13.8]], "born_charges_e": [{"site": "Ir", "mean": -3.37, "tensor": [[-3.37, -0.53, -0.62], [-0.62, -3.37, -0.53], [-0.53, -0.62, -3.37]]}, {"site": "As", "mean": 2.96, "tensor": [[2.96, 0.32, 0.14], [0.14, 2.96, 0.32], [0.32, 0.14, 2.96]]}, {"site": "S", "mean": 0.41, "tensor": [[0.41, 0.02, 0.46], [0.46, 0.41, 0.02], [0.02, 0.46, 0.41]]}], "infrared_active_frequencies_cm-1": [133, 173, 228, 266, 278, 344, 365, 393], "permittivity_that_each_adds": [0.13, 0.19, 0.84, 0.88, 0.95, 0.02, 0.03, 0.0], "other_optical_frequencies_cm-1": [130, 142, 215, 259, 336, 368], "highest_polar_longitudinal_frequency_cm-1": 393}, "ground_state": {"method": "r²SCAN", "program": "dft", "energy_above_hull_meV_per_atom": 6, "magnetic_order": "none"}, "notes_on_the_results": {"notes": ["The k-mesh may be coarse for the vibrations. It wasn't refined further, since a small error in their forces would change the static permittivity by under 4%.", "Of the 3.04 that the ions add to the mean permittivity, 0.95 comes from the vibration at 278 cm⁻¹ (kinetic energy 76% As and 21% Ir), 0.88 from that at 266 cm⁻¹ (86% As and 12% Ir) and 0.84 from that at 228 cm⁻¹ (80% As and 15% Ir). The lowest vibration that adds 0.1 or more is at 133 cm⁻¹ (82% Ir and 14% As), and adds 0.13. The polar vibrations' mean frequency, weighted by what each adds and taken over inverse squares, is 235 cm⁻¹.", "The lowest optical vibration's kinetic energy is 81% Ir and 15% As, and the highest one's 88% S and 11% As.", "The remaining notes are on the crystal's structure and ground state.", "The crystal lies 6 meV per atom above another structure of this formula, one built by analogy with a form of IrSbS, in space group Pca2_1."]}, "run_times": {"this_property": ["r²SCAN DFPT Γ-point phonons, permittivity and Born charges with their ground state (12 atoms, 5×5×5 k-mesh, further k-points of its own for the field's response): 44 s on 16 vCPUs (Intel Xeon)."]}}